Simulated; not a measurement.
{"formula": "Ba3P4", "space_group": "Fdd2", "property": "dielectric response", "method": {"name": "r²SCAN perturbation theory for the field, and r²SCAN+rVV10 finite displacements for the vibrations, at 0 K", "program": "dft", "known_error": "In our tests against measurements, in r²SCAN, electronic permittivities of main-group and closed-shell compounds were typically 4% too high (65 crystals), and static ones under 20 were 4% off (85, mostly measured at room temperature)."}, "notes": ["In our tests on crystals that have gaps under 1.5 eV and no Pb or Bi, the electronic permittivity was up to 40% off.", "The indices and the reflectance, at normal incidence, hold well below the gap and above the vibrations, and the polarisability is by Clausius and Mossotti's relation. A single permittivity is a mean over directions, and the single index and the reflectance follow from the mean electronic permittivity. The principal indices are listed lowest first, and the birefringence is their spread.", "Tensors have x along a and y in the plane of a and b, and a Born tensor is that of the atom at its site's listed position, with a row for each direction of the field. An element's sites are numbered in the structure's order.", "The listed frequencies are harmonic, at Γ and transverse, with each degenerate set given once. Stability away from Γ wasn't calculated.", "The static permittivity is for a cell that keeps its shape, so it leaves out any part from a piezoelectric strain."], "caution": "Some of these results are doubtful; see the notes after them.", "values": {"static_permittivity": 16.3, "electronic_permittivity": 8.53, "ionic_permittivity": 7.73, "refractive_index": 2.92, "principal_refractive_indices": [2.72, 2.938, 3.091], "birefringence": 0.37, "reflectance_below_the_gap": 0.24, "electronic_polarisability_Å3_per_formula_unit": 35.6, "static_permittivity_tensor": [[17.3, 0, 0], [0, 18.3, 0], [0, 0, 13.1]], "electronic_permittivity_tensor": [[9.55, 0, 0], [0, 8.63, 0], [0, 0, 7.4]], "born_charges_e": [{"site": "Ba1", "mean": 2.47, "tensor": [[1.85, 1.01, 0], [0.35, 2.5, 0], [0, 0, 3.07]]}, {"site": "Ba2", "mean": 2.57, "tensor": [[2.61, -0.23, 0.44], [0.32, 2.82, -0.33], [0.24, -0.37, 2.28]]}, {"site": "P1", "mean": -1.09, "tensor": [[-0.62, -0.92, 0.58], [-0.42, -1.2, -0.69], [0.4, -0.4, -1.46]]}, {"site": "P2", "mean": -2.72, "tensor": [[-2.92, -0.66, 0.76], [-0.4, -2.87, 0.48], [0.15, -0.09, -2.36]]}], "infrared_active_frequencies_cm-1": [53, 55, 69, 74, 81, 84, 90, 93, 94, 97, 114, 129, 144, 162, 163, 167, 173, 176, 183, 194, 200, 203, 216, 234, 240, 310, 391, 397, 399], "permittivity_that_each_adds": [0.55, 1.02, 0.02, 0.0, 0.0, 0.02, 0.01, 0.22, 0.05, 0.28, 0.06, 0.52, 0.72, 1.03, 1.11, 0.59, 0.26, 0.4, 0.13, 0.26, 0.03, 0.15, 0.02, 0.06, 0.0, 0.01, 0.07, 0.12, 0.02], "other_optical_frequencies_cm-1": [57, 80, 89, 116, 165, 193, 198, 218, 309, 395], "highest_polar_longitudinal_frequency_cm-1": 406}, "structure": {"cell": {"a": 14.838, "b": 18.179, "c": 6.19}, "sites": [["Ba", "8a", 0, 0, 0], ["Ba", "16b", 0.0055, 0.1692, 0.4922], ["P", "16b", 0.0778, 0.4968, 0.0068], ["P", "16b", 0.097, 0.1729, 0.98]], "relaxed_in": "r²SCAN+rVV10", "starting_structure": "a measured one from the Crystallography Open Database"}, "ground_state": {"method": "r²SCAN+rVV10", "program": "dft", "energy_above_hull_meV_per_atom": 0, "magnetic_order": "none"}, "notes_on_the_results": {"notes": ["The least direct gap is only 0.65 eV in r²SCAN, whose gaps are usually too narrow, so the electronic permittivity and the figures that follow from it may be too large. In our tests r²SCAN's ε∞ was 7% above measurement in GaAs, but 29% in Cu₂O, whose band edge has d states.", "Of the 7.73 that the ions add to the mean permittivity, 1.11 comes from the vibration at 163 cm⁻¹ (kinetic energy 73% P and 27% Ba), 1.03 from that at 162 cm⁻¹ (73% P and 27% Ba) and 1.02 from that at 55 cm⁻¹ (94% Ba). The lowest vibration that adds 0.1 or more is at 53 cm⁻¹ (98% Ba), and adds 0.55. The polar vibrations' mean frequency, weighted by what each adds and taken over inverse squares, is 98 cm⁻¹.", "The lowest optical vibration's kinetic energy is 98% Ba, and the highest one's 100% P.", "The remaining notes are on the crystal's structure and ground state.", "At its size, the gap in r²SCAN+rVV10 is typically 20 to 40% too narrow, by our tests, and can be under half the real one."]}, "run_times": {"this_property": ["r²SCAN+rVV10 finite-difference Γ-point phonons with their ground state (14 atoms, 96 k-points): 2.7 min on 16 vCPUs (AMD EPYC).", "r²SCAN DFPT permittivity and Born charges with their ground state (14 atoms, 96 k-points, 96-point k-mesh for the density and further k-points of its own for the field's response): 64 s on 16 vCPUs (AMD EPYC).", "Together these used 61 vCPU-minutes."]}}